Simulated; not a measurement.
{"formula": "Sc5Ni2Te2", "space_group": "Pnma", "property": "relaxed structure and formation energy", "method": {"name": "r²SCAN", "program": "dft", "known_error": "On compounds other than oxides and halides in our tests, it missed measured formation enthalpies by 0.06 eV per atom and volumes by 1.6% on average. Its competing phases and elements may have used any of our builds. Put on one zero, their energies agreed within 0.13 meV per atom in nine of ten, but about one magnetic run in fifty ended in another state."}, "notes": ["A learned potential took the relaxation's first steps, and DFT finished it. No distortion of lower symmetry was looked for, except any that an order of spins or orbitals brings, so the crystal may be unstable against one.", "The values with spin–orbit coupling rest on a further run, with no atom moved. All the others leave it out.", "The hull is built from a list of measured and predicted phases of these elements, in the same method. Most of those were relaxed by a learned potential and then loosely by DFT, which in a few left the potential's cell as it was.", "In our tests the cohesive energies of 22 transition metals missed by 0.4 eV per atom on average, and a compound carries its elements' errors in proportion.", "The states at the Fermi level are averaged over about 0.1 eV.", "A label such as Sc1 counts that element's sites, in the structure's order.", "The formation energy is relative to hcp Sc (ferromagnetic in r²SCAN, unlike the real metal; the moments lower that metal by about 40 meV per Sc atom), ferromagnetic fcc Ni and trigonal Te.", "Our list of phases has no other structure of this formula, so none was compared."], "values": {"formation_energy_eV_per_atom": -0.843, "energy_above_hull_meV_per_atom": 0, "cohesive_energy_eV_per_atom": 4.62, "band_gap_eV": 0.0, "states_at_fermi_level_per_eV_per_atom": 0.66, "unenhanced_sommerfeld_coefficient_mJ_per_K2_per_mol_of_atoms": 1.56, "density_g_per_cm3": 5.26, "volume_Å3_per_atom": 20.94, "magnetic_order": "none", "formation_energy_with_spin_orbit_eV_per_atom": -0.838, "band_gap_with_spin_orbit_eV": 0.0, "states_at_fermi_level_with_spin_orbit_per_eV_per_atom": 0.66, "dimensions_of_bonding": 3, "is_polar": false, "nearest_neighbours_Å": {"Sc–Ni": 2.58, "Sc–Te": 2.91}, "neighbours": {"Sc1": "3 Ni (2 at 2.58 and 1 at 2.61 Å), 3 Te (1 at 3.01 and 2 at 3.09 Å) and 5 Sc (1 at 3.25, 2 at 3.28 and 2 at 3.38 Å)", "Sc2 and Sc3": "1 Ni at 2.64 to 2.69 Å, 4 Te at 2.91 to 3.15 Å and 4 Sc at 3.17 to 3.50 Å", "Sc4": "3 Ni (2 at 2.60 and 1 at 2.86 Å), 3 Te (1 at 3.03 and 2 at 3.04 Å) and 5 Sc (2 at 3.17, 1 at 3.24 and 2 at 3.28 Å)", "Sc5": "6 Ni at 2.61 to 2.85 Å, 1 Te at 3.20 Å and 8 Sc at 3.24 to 3.50 Å", "Ni1 and Ni2": "7 Sc at 2.58 to 2.86 Å and 2 Ni at 2.68 Å", "Te1": "8 Sc at 2.91 to 3.20 Å", "Te2": "7 Sc at 3.00 to 3.09 Å"}, "lowest_mixture_of_other_formulas": [{"formula": "ScNi", "space_group": "Pm-3m", "share_of_atoms": 0.37, "formation_energy_eV_per_atom": -0.466, "structure_is_from": "the Materials Project"}, {"formula": "Sc6NiTe2", "space_group": "P-62m", "share_of_atoms": 0.333, "formation_energy_eV_per_atom": -0.743, "structure_is_from": "the Materials Project"}, {"formula": "ScTe", "space_group": "P6_3/mmc", "share_of_atoms": 0.296, "formation_energy_eV_per_atom": -1.342, "structure_is_from": "the Materials Project"}], "energy_above_that_mixture_meV_per_atom": -25}, "structure": {"cell": {"a": 17.889, "b": 3.962, "c": 10.636}, "sites": [["Sc", "4c", 0.0192, 0.25, 0.1771], ["Sc", "4c", 0.1332, 0.25, 0.803], ["Sc", "4c", 0.2263, 0.25, 0.4793], ["Sc", "4c", 0.349, 0.25, 0.7843], ["Sc", "4c", 0.4281, 0.25, 0.0581], ["Ni", "4c", 0.0068, 0.25, 0.6744], ["Ni", "4c", 0.0844, 0.25, 0.3968], ["Te", "4c", 0.2676, 0.25, 0.1912], ["Te", "4c", 0.393, 0.25, 0.5096]], "relaxed_in": "r²SCAN", "before_relaxation": {"source": "a calculated one from the Materials Project", "space_group": "Pnma", "cell": {"a": 17.939, "b": 3.962, "c": 10.655}, "sites": [["Sc", "4c", 0.0194, 0.25, 0.1768], ["Sc", "4c", 0.1332, 0.25, 0.8032], ["Sc", "4c", 0.2265, 0.25, 0.4791], ["Sc", "4c", 0.3485, 0.25, 0.7843], ["Sc", "4c", 0.4284, 0.25, 0.058], ["Ni", "4c", 0.0063, 0.25, 0.6749], ["Ni", "4c", 0.0849, 0.25, 0.3968], ["Te", "4c", 0.2678, 0.25, 0.1911], ["Te", "4c", 0.3929, 0.25, 0.5096]]}}, "notes_on_the_results": {"notes": ["Through its 1 to 4 Te, each Sc shares a face with 0 to 1 Sc, edges with 0 to 7 Sc, and corners with 7 to 18 Sc (Sc–Te–Sc 61 to 158°). That count leaves out Ni.", "The relaxed crystal is itself among the listed phases, one from the Materials Project, and the Materials Project or the COD lists a sample in its space group.", "No lower state came from starting with parallel or opposed spins."]}, "run_times": {"relaxation_and_ground_state": ["The learned potential PET-OMat, first guess at the structure, which DFT may not use (36 atoms): 11 s on 4 vCPUs (AMD EPYC).", "r²SCAN single point, 17 runs: from 26 s (36 atoms, 72 k-points, light settings) to 3.2 min (72 atoms, 40 k-points, spin-polarised, light settings) on 16 vCPUs (AMD EPYC), summing to 23 min.", "r²SCAN relaxation (36 atoms, 60 k-points, 6 steps): 60 s on 16 vCPUs (AMD EPYC).", "r²SCAN single point with band energies (36 atoms, 72 k-points, bands at 90 k-points): 80 s on 16 vCPUs (AMD EPYC).", "r²SCAN single point with density of states (36 atoms, 32 k-points, 256-point k-mesh for the density of states): 49 s on 16 vCPUs (AMD EPYC).", "r²SCAN+SOC single point with density of states (36 atoms, 32 k-points, 256-point k-mesh for the density of states): 3.9 min on 16 vCPUs (AMD EPYC).", "Together these used 8.1 vCPU-hours."]}}